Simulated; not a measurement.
{"formula": "Sr3Pd8Au", "space_group": "R-3m", "property": "electric field gradients and quadrupole couplings", "method": {"name": "r²SCAN", "program": "our DFT code", "known_error": "These runs use's own PAW data, which differ from the ground state's."}, "notes": ["The gradients are for atoms at rest. Vzz is the tensor's principal value of largest size. A coupling is the size of eQVzz/h, for the isotope's tabulated quadrupole moment Q (Stone, IAEA, INDC(NDS)-0833, 2021). A site's number counts its element's sites in the structure's order.", "Spin–orbit coupling is left out, which can move the gradients at and beside Au. In our tests it moved some heavy elements' by next to nothing, and Bi's in Bi₂Se₃ by over half."], "caution": "Some of these results are doubtful; see the notes after them.", "values": {"sites": {"Sr1": {"Vzz_1e21_V_per_m2": 6.83, "asymmetry": 0.0, "isotope": "87Sr", "quadrupole_coupling_size_MHz": 50.4, "highest_NQR_line_MHz": 8.39}, "Sr2": {"Vzz_1e21_V_per_m2": 1.35, "asymmetry": 0.0, "isotope": "87Sr", "quadrupole_coupling_size_MHz": 9.94, "highest_NQR_line_MHz": 1.66}, "Pd1": {"Vzz_1e21_V_per_m2": -4.49, "asymmetry": 0.0, "isotope": "105Pd", "quadrupole_coupling_size_MHz": 71.7, "highest_NQR_line_MHz": 21.5}, "Pd2": {"Vzz_1e21_V_per_m2": -7.58, "asymmetry": 0.78, "isotope": "105Pd", "quadrupole_coupling_size_MHz": 121, "highest_NQR_line_MHz": 33.1}, "Au": {"Vzz_1e21_V_per_m2": -33.9, "asymmetry": 0.0, "Vzz_axis": "along c", "isotope": "197Au", "quadrupole_coupling_size_MHz": 449, "highest_NQR_line_MHz": 224}}}, "structure": {"cell": {"a": 5.491, "c": 27.054}, "sites": [["Sr", "3a", 0, 0, 0], ["Sr", "6c", 0, 0, 0.1384], ["Pd", "6c", 0, 0, 0.3326], ["Pd", "18h", 0.1658, 0.8342, 0.2506], ["Au", "3b", 0, 0, 0.5]], "relaxed_in": "r²SCAN", "starting_structure": "a guess, made by putting other elements into another crystal's structure, and relaxing or resizing it with learned potentials"}, "ground_state": {"method": "r²SCAN", "program": "our DFT code", "energy_above_hull_meV_per_atom": 0, "magnetic_order": "none"}, "notes_on_the_results": {"notes": ["By Löwdin's projections in our DFT code, Au's d orbitals hold 9.65 electrons, and dxy + dx²−y² − (dxz + dyz)/2 − dz² is +0.03, with z along the axis of Vzz. These counts move charge from anions to cations, so they compare only between sites with like neighbours, and to about 0.03 electron. A positive imbalance makes Vzz more positive, but uneven p orbitals, which aren't counted, often outweigh it.", "The gradient at Pd1 and Pd2 is what is left of large parts that cancel. In our repeats of gradients over 0.3 × 10²¹ V/m² that passed our other checks, our DFT code's and VASP's sizes differed by over a quarter at 3 of 36 sites of Pd.", "The gradient at Au is less sure than the known error says. Those of linear gold(I) were 11 to 38% too small, and those of square-planar gold(III) up to 1.9 mm/s off, most of all where the measured one is near zero.", "At Sr1, Sr2, Pd1 and Pd2, a coarser mesh of k-points may change the gradient by up to a quarter, or by 0.04 × 10²¹ V/m² where it is small."]}, "run_times": {"this_property": ["Our DFT code, r²SCAN single point with electric field gradients (12 atoms, 864 k-points): 59 s on 4 vCPUs (Intel Xeon).", "Our DFT code, r²SCAN single point with electric field gradients on a coarser k-mesh as a check (12 atoms, 400 k-points): 15 s on 4 vCPUs (Intel Xeon).", "Our DFT code, r²SCAN single point (12 atoms, 400 k-points): 39 s on 4 vCPUs (AMD EPYC).", "Together these used 7.5 vCPU-minutes."]}}